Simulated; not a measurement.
{"formula": "Rb2Zn3F8", "space_group": "C2/m", "property": "Bader charges", "method": {"name": "r²SCAN, with Bader's analysis of the density", "program": "our DFT code", "known_error": "In our tests on over 100 crystals, our DFT code's and VASP's mean charges of an element differed by 0.01 e in the median, and by about 0.3 e at most, in perchlorates, where our DFT code's match a calculation with all the electrons."}, "notes": ["A Bader charge is not an oxidation state: in a salt it's usually smaller, and in an alloy it also counts how the atoms share the space.", "Our own script averages the atoms' charges, and gives any maximum of the density on a bond between two like atoms of a non-metal or metalloid to those atoms.", "The remaining notes are on the crystal's structure and ground state.", "The gap of a halide in r²SCAN is typically 25 to 35% too narrow, by our tests."], "structure": {"cell": {"a": 13.019, "b": 6.348, "c": 5.39, "beta": 108.61}, "sites": [["Rb", "4i", 0.2744, 0, 0.8271], ["Zn", "2a", 0, 0, 0], ["Zn", "4h", 0, 0.2591, 0.5], ["F", "4i", 0.0869, 0, 0.399], ["F", "4i", 0.4017, 0, 0.5201], ["F", "8j", 0.0852, 0.2168, 0.8765]], "relaxed_in": "r²SCAN", "starting_structure": "a calculated one from the Alexandria database"}, "values": {"mean_charges_e": {"Rb": 0.92, "Zn": 1.5, "F": -0.79}, "mean_basin_volumes_Å3": {"Rb": 26.3, "Zn": 9.0, "F": 15.4}}, "ground_state": {"method": "r²SCAN", "program": "our DFT code", "energy_above_hull_meV_per_atom": 49, "magnetic_order": "none"}, "notes_on_the_results": {"notes": ["The basins leave out 4% of the cell, where the density is under 0.001 electrons per bohr³."]}, "run_times": {"this_property": ["Our DFT code, r²SCAN single point with Bader charges (13 atoms, 192 k-points): 28 s on 4 vCPUs (Intel Xeon)."]}}